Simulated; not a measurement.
{"formula": "Bi2(SO4)3", "space_group": "C2/c", "property": "lattice thermal conductivity", "of": {"temperature_K": 600}, "method": {"name": "the phonons' Boltzmann equation with three-phonon, four-phonon and isotope scattering, and wave-like tunnelling between branches, on forces from r²SCAN", "program": "The DFT code, phono3py 4.13 and FourPhonon 1.3, with our own scripts for the force constants", "known_error": "In our tests near 300 K, some in PBEsol, crystals that were too anharmonic for this method or had imaginary modes came out at 0.3 to 4 times the measured value."}, "notes": ["The crystal is taken as perfectly ordered, and any mixing of its elements on one kind of site, as in a solid solution, would usually lower the conductivity, and greatly if their masses differ widely.", "Wavevectors q are in the reciprocal axes of the conventional cell.", "The vibrations are calculated without spin–orbit coupling, which can shift them with such heavy atoms.", "The remaining notes are on the crystal's structure and ground state.", "With spin–orbit coupling a gap in r²SCAN is usually too narrow, so it needn't be nearer the real one than the gap without."], "caution": "Some of these results are doubtful; see the notes after them.", "structure": {"cell": {"a": 17.425, "b": 6.807, "c": 8.354, "beta": 101.54}, "sites": [["Bi", "8f", 0.1498, 0.1051, 0.0526], ["S", "4e", 0, 0.9294, 0.25], ["S", "8f", 0.189, 0.4088, 0.6937], ["O", "8f", 0.0214, 0.1907, 0.8993], ["O", "8f", 0.0694, 0.0558, 0.2439], ["O", "8f", 0.1424, 0.409, 0.1659], ["O", "8f", 0.1516, 0.2544, 0.5847], ["O", "8f", 0.1982, 0.3521, 0.8697], ["O", "8f", 0.2286, 0.056, 0.3262]], "relaxed_in": "r²SCAN", "starting_structure": "a calculated one from the Materials Project"}, "values": {"conductivity_W_per_m_K": null}, "ground_state": {"method": "r²SCAN", "program": "dft", "energy_above_hull_meV_per_atom": 0, "magnetic_order": "none"}, "notes_on_the_results": {"notes": ["The conductivity isn't settled, since at 600 K the calculated widths of its phonons are on average 19.2% of their frequencies, counting none as over 100%, and we trust this perturbation theory only up to 8%. Without four-phonon scattering, whose calculated rates are unsure once they are so high, the mean width would be 8.3%. The fitted force constants give no imaginary phonon.", "The solution itself came to 0.73 W/(m K), as a mean over directions. That and the figures below may be far off, and count as no values. In our tests, crystals that were too anharmonic mostly came out at 0.4 to 0.9 times their measured conductivities, but CuI at 4 times. The force constants were fitted to the forces in 70 randomly displaced supercells, with Born charges found by perturbation theory with r²SCAN.", "By direction, the solution came to 0.72 W/(m K) along a, 0.72 along b and 0.71 along c, and its principal values are 0.67, 0.72 and 0.79. The lowest lies 37° from c.", "The heat capacity is 2.50 MJ/(m³ K). In displacements as large as classical thermal motion's, the cubic forces are 18% of the harmonic ones. The strongest bonds set that figure, which says little of a loosely held atom. Over all the modes, most of which carry little heat, the phonons' widths are on average 19.2% of their frequencies, and would be 8.3% without four-phonon scattering. Four-phonon collisions make 42% of the scattering of those that carry the heat.", "Half of the heat is carried by phonons below 44 cm⁻¹, and nine tenths below 630, in a spectrum that reaches 1254 and whose widest gap runs from 650 to 978. Half is carried by free paths of over 0.81 nm, in modes that hold 0.98% of the heat capacity. Half is carried by phonons that are faster than 1.8 km/s, and half by those that live longer than 0.61 ps. These medians follow whichever modes still carry the heat, so more scattering can raise them.", "By frequency, in steps of 200 cm⁻¹ from zero, the shares of the heat are 77, 6, 6, 3, 0 and 5%, with 3% above 1200. By branch, counted from the lowest at each wavevector, the first 6 carry 23, 24, 6, 2, 2 and 1%, and the other 96 together 43%.", "These are the 8 modes with the largest shares of the heat on this mesh of 150 wavevectors, each with its number of equivalent wavevectors, its frequency, speed and lifetime, and their joint share: branch 1 at q = (1/3, 0, 0), ×2, 13 cm⁻¹, 1.9 km/s, 16 ps, 6.4%; branch 1 at q = (0, 0, 1/5), ×2, 19 cm⁻¹, 2.2 km/s, 7.2 ps, 5.2%; branch 2 at q = (0, 1/5, 0), ×2, 21 cm⁻¹, 2.0 km/s, 4.2 ps, 3.4%; branch 3 at q = (1/3, 0, 0), ×2, 29 cm⁻¹, 4.1 km/s, 1.8 ps, 3.3%; branch 2 at q = (0, 0, 1/5), ×2, 21 cm⁻¹, 2.5 km/s, 3.4 ps, 3.0%; branch 2 at q = (1/3, 1/5, 0), ×4, 29 cm⁻¹, 2.7 km/s, 1.4 ps, 2.9%; branch 2 at q = (1/3, 0, −1/5), ×2, 22 cm⁻¹, 2.1 km/s, 3.8 ps, 2.4%; branch 2 at q = (0, 1/5, 1/5), ×4, 28 cm⁻¹, 2.2 km/s, 1.7 ps, 2.3%. The modes nearest Γ also stand for the longer waves that the mesh misses, so their shares, and those of the lowest frequencies, depend on the mesh. The four-phonon rates are sampled at random, so the lifetime and share of a mode that is scattered mostly that way can be far off.", "It would be 22% higher without four-phonon scattering, the same with one isotope of each element, and the same by relaxation times, which treat every collision as resisting the flow. Tunnelling between modes gives 81% of it, or 0.59 W/(m K), which is left out of the shares of the heat above. Our own correction for the longest sound waves, which phono3py's mesh samples poorly, gives 3% of the conductivity. In grains of 100 nm, whose walls scatter every phonon, it is 0.72 W/(m K), or 99% as much. Of the heat in those grains, tunnelling aside, half is carried below 48 cm⁻¹ and nine tenths below 635, and the lowest three branches carry 50%. Tunnelling isn't calculated again for the mean values without four-phonon scattering, with one isotope of each element and in grains, but is held at 0.59 W/(m K).", "By the fitted force constants, the lowest optical mode at Γ is 33 cm⁻¹, with 73% of its kinetic energy on Bi and 26% on O; and the lowest mode of the waves that double the cell, at the zone-boundary point q = (1, 0, 0), is 28 cm⁻¹, moving the atoms mostly along b, with 68% of its kinetic energy on Bi and 22% on O. Under 40 cm⁻¹ the fit can be off by tens of cm⁻¹, and can hide a weak instability.", "At 600 K its phonons are strongly damped. Heat then also shifts their frequencies, which is left out, and can change the value by a third or more. The widths and the four-phonon share may be too high, and the conductivity too low, since the crystal has stiff bonds, with phonons up to 1254 cm⁻¹, and where such bonds swing, as in a molecular ion, this method can overstate four-phonon scattering.", "A separate calculation of its harmonic spectrum, by frozen waves, found no imaginary mode at its own wavevectors.", "The remaining notes are on the crystal's structure and ground state.", "Learned potentials relaxed some other structures of this formula and put them higher, and DFT didn't calculate them, so one may still be lower.", "Without spin–orbit coupling, a wide gap in r²SCAN of an oxide of Bi is typically within about 10% of the measured edge of absorption."]}, "run_times": {"this_property": ["Drawing of randomly displaced supercells: 4 s on 4 vCPUs (Intel Xeon).", "r²SCAN single point, 74 runs: from 11 s (102 atoms, 2 k-points) to 46 s (170 atoms, 4 k-points) on 16 vCPUs (AMD EPYC), summing to 27 min.", "r²SCAN DFPT permittivity and Born charges with their ground state (34 atoms, 30 k-points, further k-points of its own for the field's response): 26 s on 16 vCPUs (AMD EPYC).", "phono3py and FourPhonon, phonon Boltzmann transport with three-phonon scattering and randomly sampled four-phonon processes, after a fit of force constants to given forces (34 atoms, 150 three-phonon q-points): 11 min on 16 vCPUs (AMD EPYC).", "Together these used 10 vCPU-hours."]}}